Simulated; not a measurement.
{"formula": "TaMn2Ga5", "space_group": "I4/mmm", "property": "electric field gradients and quadrupole couplings", "method": {"name": "r²SCAN", "program": "dft", "known_error": "In our tests on 74 crystals, none a known magnet or with a U, 83 quadrupole couplings lay typically 10% from the measured ones, but small ones can be far off, and in four salts with nearly degenerate d orbitals Fe's Mössbauer splittings were mostly 1.6 to 3 times too large."}, "notes": ["The gradients are for atoms at rest. Vzz is the tensor's principal value of largest size. A coupling is the size of eQVzz/h, for the isotope's tabulated quadrupole moment Q (Stone, IAEA, INDC(NDS)-0833, 2021). A site's number counts its element's sites in the structure's order.", "Spin–orbit coupling is left out, which can move the gradients at and beside Ta. In our tests it moved some heavy elements' by next to nothing, and Bi's in Bi₂Se₃ by over half.", "The gradients are those of the magnetic state, whose order, uneven filling of the orbitals or slight distortion can give a site a gradient or an asymmetry that the structure's symmetry forbids. Where it makes a site's atoms differ, the largest is given. An NQR line leaves out the hyperfine field of that order, which would split it.", "The remaining notes are on the crystal's structure and ground state.", "r²SCAN can give a metal moments that are too large, or that the real one lacks, and can choose the wrong order."], "caution": "Some of these results are doubtful; see the notes after them.", "structure": {"cell": {"a": 3.851, "c": 15.859}, "sites": [["Ta", "2a", 0, 0, 0], ["Mn", "4e", 0, 0, 0.2461], ["Ga", "2b", 0, 0, 0.5], ["Ga", "8g", 0, 0.5, 0.1353]], "relaxed_in": "r²SCAN", "starting_structure": "a calculated one from the Alexandria database"}, "values": {"sites": {"Ta": {"Vzz_1e21_V_per_m2": -6.3, "asymmetry": 0.0, "isotope": "181Ta", "quadrupole_coupling_size_MHz": 483, "highest_NQR_line_MHz": 104}, "Mn": {"Vzz_1e21_V_per_m2": 5.36, "asymmetry": 0.0, "isotope": "55Mn", "quadrupole_coupling_size_MHz": 42.7, "highest_NQR_line_MHz": 12.8}, "Ga1": {"Vzz_1e21_V_per_m2": 11.0, "asymmetry": 0.0, "Vzz_axis": "along c", "isotope": "69Ga", "quadrupole_coupling_size_MHz": 45.4, "highest_NQR_line_MHz": 22.7}, "Ga2": {"Vzz_1e21_V_per_m2": 3.87, "asymmetry": 0.68, "Vzz_axis": "at right angles to c", "isotope": "69Ga", "quadrupole_coupling_size_MHz": 16.0, "highest_NQR_line_MHz": 8.59}}}, "ground_state": {"method": "r²SCAN", "program": "dft", "energy_above_hull_meV_per_atom": 62, "magnetic_order": "ferromagnetic"}, "notes_on_the_results": {"notes": ["By Löwdin's projections, Ga1's p orbital along the axis of Vzz holds 0.54 electrons, and the two across it 0.76 each on average; Ga2's p orbital along the axis of Vzz holds 0.72 electrons, and the two across it 0.83 each on average. These counts move charge from anions to cations, so they compare only between sites with like neighbours, and to about 0.03 electron. In our tests such counts followed large changes of a gradient, but not always those of about 10%.", "At Ta and Mn, a coarser mesh of k-points may change the gradient by up to a quarter, or by 0.04 × 10²¹ V/m² where it is small."]}, "run_times": {"this_property": ["r²SCAN single point with electric field gradients, 2 runs (8 atoms, spin-polarised): 31 s (1,600 k-points) and 63 s (3,456 k-points) on 16 vCPUs (AMD EPYC).", "r²SCAN single point (8 atoms, 784 k-points, spin-polarised): 62 s on 4 vCPUs (AMD EPYC).", "Together these used 29 vCPU-minutes."]}}